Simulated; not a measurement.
{"step": "Al(C2H5)F2* → AlF2* + C2H5*", "face": "IrAl(110)", "about": "Part of a network of reactions for the thermal atomic layer deposition of IrAl on itself. The slab was cut from the crystal at rev-vdW-DF2's lattice (a = 3.006 Å), and is 6.5 Å thick, with its lowest 50% of atoms held and Al and Ir outermost. In rev-vdW-DF2 it had the lowest surface energy, by only 1 to 3%, of 8 endings of 5 low-index faces that aren't polar, each in its smallest cell, at chemical potentials midway between those of the film's equilibria with its two neighbouring solids. In rev-vdW-DF2's tests of this slab with Cl, CO and an adatom, a finer k-mesh than the energies' moved an energy of adsorption by up to 0.04 eV (2.2%), a wider cell (where the site was the same) by 0.02 eV (1.0%), and more held layers by 0.08 eV (4.1%), where the percentages are of those energies' mean size.", "method": "Plane-wave PAW DFT in our DFT code. rev-vdW-DF2 made the structures and vibrations, from starts that learned potentials proposed, and r²SCAN+rVV10, optB88-vdW and RPBE are single points on those structures. optB88-vdW is close kin to rev-vdW-DF2, so their agreement shows little, and RPBE has no dispersion, so it binds large fragments too weakly. A star marks what is adsorbed. Each fragment is alone in its cell on a clean face, where a film that grows is crowded and rough. Energies are electronic, with no zero-point energy unless they say so. The slab is Al32Ir32, with its lowest 32 atoms held, in a cell of 1.02 nm² by 22.5 Å, with a dipole correction. Its k-mesh is 2×2 shifted for structures and 3×3 for energies, which are extrapolated from a Gaussian smearing of 0.2 eV. Each energy had a search for lower electronic states. rev-vdW-DF2's also tested for a magnet, and the other methods have spin only where it found one. Wavenumbers are with the slab held still, so by the reduced mass the stretch of a bond to one of its atoms is too low, by up to about half where that atom is much the lighter. Reactants and products are each at their lowest found, and apart, from runs that aren't among those timed here. Free molecules and solids were relaxed in rev-vdW-DF2 too, in cells and meshes of their own, and each method has one cutoff for them and the slab. Atoms count as bonded within 1.22 times the sum of their covalent radii plus 0.1 Å, and hollows of different stacking aren't told apart.", "search": "The learned potential PET-MAD began 18 scans and 40 guesses with the bonds half made, and refined the lowest, which it also tried at 24 other places. Another learned potential climbed from 32 copies of the lowest tops. DFT tried 2 of the lowest paths, and a lower one may exist. Moves between sites and conformers are taken to be faster than the step. One calculator jumped between all these structures, which is the likely cause of any warning on its trajectory's energy.", "known_errors": ["Against 15 barriers of small molecules on Ru, Rh, Ir and NiAl, derived from measurements (three are those of functionals that match molecular beams, one of them RPBE), the mean absolute error was 0.41 eV (46% of the mean size) in rev-vdW-DF2, 0.50 (55%) in r²SCAN+rVV10, 0.35 (39%) in optB88-vdW and 0.16 (18%) in RPBE. On average rev-vdW-DF2 put the 7 from the gas 0.56 eV (77%) too low, the 5 splittings on the surface 0.29 eV (31%) too low and the 3 recombinations 0.28 eV (22%) too high. In rev-vdW-DF2, 29 differences between them of over 0.2 eV (0.87 on average) were 58% off, and 86% had the right sign. So rev-vdW-DF2 missed our pass mark (0.2 eV and 25%, with differences under 50% off and 85% right in sign). RPBE met it. Trends between faces are barely tested. No measured case had a halogen, a precursor or a large ligand, or was on Mo or a silicide.", "In all 26 whole reactions that were checked against tabulated enthalpies (of metal halides, carbonyls and RuO₄), all four methods put the way from the gaseous precursor to the film too far uphill, by a mean 1.6 to 1.9 eV a molecule (47% to 57% of the mean size). Their spread doesn't show this error, and how it's shared among the steps is unknown.", "A random 162 steps were searched again on PET-MAD alone, about three times as hard and from another seed. In rev-vdW-DF2 its top was over 0.1 eV lower (about 14% of a typical barrier) in 24, and that much higher in 11. Only 10 of the lower ones were converged saddles that lead to the products, and those were at most 0.5 eV lower.", "As a test of the program alone, VASP made r²SCAN+rVV10 single points on the same structures for 1099 steps of smaller fragments without spin. Its barriers differed from our DFT code's by a mean 0.004 eV (0.6% of their mean size), and by at most 0.03."], "outcome": "The top is a saddle that was converged on DFT's forces, with a negative curvature along its mode. DFT relaxations from its two sides gave the structures before and after it. Those could stop at 0.05 eV/Å, so either may be a shelf and no true minimum.", "top_above_the_reactants_eV": {"rev-vdW-DF2": 0.18, "r²SCAN+rVV10": 0.06, "optB88-vdW": 0.33, "RPBE": 0.4, "range": "0.34 eV, 140% of their mean size (0.27 eV without RPBE)"}, "top_above_the_free_molecule_eV": {"rev-vdW-DF2": -1.95, "r²SCAN+rVV10": -2.34, "optB88-vdW": -1.9, "RPBE": -0.87, "range": "1.47 eV, 83% of their mean size (0.44 eV without RPBE)", "signs": "agree"}, "reaction_energy_eV": {"rev-vdW-DF2": -0.2, "r²SCAN+rVV10": -0.24, "optB88-vdW": -0.06, "RPBE": -0.09, "range": "0.18 eV, 122% of their mean size (0.18 eV without RPBE)", "signs": "agree"}, "rates": {"about": "By transition-state theory, at kT/h over the highest in free energy of the top and the two sides, with no tunnelling, diffusion or count of equivalent paths. Where two fragments meet, a constant is per site, and is to be multiplied by both coverages. The adsorbate's atoms vibrate harmonically on a rigid slab, with imaginary modes and those under 50 cm⁻¹ raised to that, which understates the entropy of what is loosely bound.", "°C": [200, 300, 400], "forward": {"rev-vdW-DF2_zero_point_change_to_the_top_eV": -0.02, "rev-vdW-DF2_prefactor_over_the_top_at_300_°C_per_s": "1.4e+12", "log10_rate_constant_per_s": {"rev-vdW-DF2": [10.5, 10.8, 11.0], "r²SCAN+rVV10": [11.7, 11.8, 11.9], "optB88-vdW": [8.8, 9.4, 9.8], "RPBE": [8.1, 8.8, 9.3], "range": [3.6, 3.0, 2.6], "range_without_RPBE": [2.9, 2.4, 2.1]}}, "backward": {"rev-vdW-DF2_zero_point_change_to_the_top_eV": -0.02, "rev-vdW-DF2_prefactor_over_the_top_at_300_°C_per_s": "6.2e+11", "log10_rate_constant_per_s": {"rev-vdW-DF2": [8.1, 8.7, 9.2], "r²SCAN+rVV10": [8.8, 9.3, 9.7], "optB88-vdW": [7.8, 8.5, 9.0], "RPBE": [6.7, 7.6, 8.2], "range": [2.1, 1.7, 1.5], "range_without_RPBE": [1.0, 0.8, 0.7]}}, "from_the_gas": {"about": "Of an ideal gas that is trapped at every collision, and then either leaves or takes this step, on 15 sites a nm².", "collisions_per_site_and_s_at_10_Pa": [8300.0, 7600.0, 7000.0], "log10_chance_per_collision": {"rev-vdW-DF2": [0.0, 0.0, 0.0], "r²SCAN+rVV10": [0.0, 0.0, 0.0], "optB88-vdW": [0.0, 0.0, 0.0], "RPBE": [0.0, 0.0, -0.2], "range": [0.0, 0.0, 0.2], "range_without_RPBE": [0.0, 0.0, 0.0]}}}, "in_rev-vdW-DF2": {"apart": {"Al(C2H5)F2*": "Al to 2 Al and 1 Ir; F to 1 Al (×2)", "AlF2*": "Al to 2 Al and 2 Ir; F to 1 Al", "C2H5*": "C to 1 Ir"}, "along_the_path": {"before": {"eV_against_the_top_on_the_structures_mesh": -0.07, "parting_Al1–C2_Å": 2.39, "bonded": "Al to 2 Al and 2 Ir; C to 1 Ir; F to 1 Al"}, "top": {"eV_against_the_top_on_the_structures_mesh": 0.0, "parting_Al1–C2_Å": 2.83, "bonded": "Al to 2 Al and 2 Ir; C to 1 Ir; F to 1 Al"}, "after": {"eV_against_the_top_on_the_structures_mesh": -0.01, "parting_Al1–C2_Å": 3.03, "bonded": "Al to 2 Al and 2 Ir; C to 1 Ir; H to 1 Ir; F to 1 Al"}}, "at_the_top": {"bonds_to_the_slab_Å": {"Al1–Ir(s)": [2.43, 2.6], "Al1–Al(s)": [2.71, 3.03], "C2–Ir(s)": [2.24], "F9–Al(s)": [1.93]}, "own_bonds_Å": {"C2–C5": 1.53, "Al1–F9": 1.81, "Al1–F10": 1.66}, "bader_charge_e": 0.29, "bader_charges_e": {"Al1": 2.28, "C2": -0.2, "C5": 0.03, "F9": -0.94, "F10": -0.87}, "work_function_eV": {"clean": 5.22, "with_it": 5.33}, "d_band_centre_of_the_bonded_atoms_when_clean_eV": -1.69, "largest_move_of_a_slab_atom_Å": 0.3, "wavenumbers_cm-1": "54 75 97 116 128 150 189 203 221 242 277 331 387 525 617 818 917 966 982 1176 1210 1360 1377 1412 1440 2549 2905 2953 2966 3032", "structure_Å": "Al1 0.00 0.00 1.88; C2 1.48 2.41 2.05; H3 0.55 2.67 2.58; H4 1.94 3.41 1.82; C5 2.45 1.72 3.01; H6 2.74 2.44 3.79; H7 3.38 1.39 2.52; H8 2.03 0.84 3.51; F9 1.51 -0.96 2.08; F10 -0.61 0.43 3.36; Al(s) -1.77 1.51 -0.07; Al(s) 1.85 -1.05 0.19; Ir(s) -0.86 -0.95 -0.19; Ir(s) 0.93 1.58 0.03"}}, "notes": ["No barrier was sought between the gas and its adsorbed state."], "doubts": ["Some of these results are doubtful; see the notes after them."], "notes_on_the_results": {"doubts": ["On a rigid slab the saddle has no imaginary mode, so its lowest one is left out of the rates."]}, "run_times": ["a search for a fragment's poses with the learned potential PET-MAD (74 atoms): 322 s on 16 vCPUs (AMD EPYC).", "a search for a step's saddles with the learned potential PET-MAD (74 atoms): 2,553 s on 16 vCPUs (Intel Xeon).", "rev-vdW-DF2 search for a saddle and its ends in our DFT code, with the learned potential PET-MAD choosing the steps (74 atoms): 2,147 s on 16 vCPUs (Intel Xeon).", "rev-vdW-DF2 relaxation of a slab in our DFT code (64 atoms): 18 s on 16 vCPUs (AMD EPYC).", "rev-vdW-DF2 single point on a slab in our DFT code, with a search for lower electronic states, 3 runs (64 to 74 atoms): 18 to 173 s each on 16 vCPUs (AMD EPYC).", "r²SCAN+rVV10 single point on a slab in our DFT code, with a search for lower electronic states, 2 runs (64 to 74 atoms): 67 to 88 s each on 16 vCPUs (AMD EPYC).", "optB88-vdW single point on a slab in our DFT code, with a search for lower electronic states, 2 runs (64 to 74 atoms): 24 to 95 s each on 16 vCPUs (AMD EPYC, Intel Xeon).", "RPBE single point on a slab in our DFT code, with a search for lower electronic states, 2 runs (64 to 74 atoms): 18 to 30 s each on 16 vCPUs (AMD EPYC).", "searches for saddles and their ends with a learned potential, and not DFT (74 atoms): 30 s on one shared H100.", "rev-vdW-DF2 force constants of an adsorbate by finite differences in our DFT code, 2 runs (74 atoms): 953 to 1,063 s each on 16 vCPUs (Intel Xeon)."]}